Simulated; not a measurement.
{"material": "amorphous Si₇₀Al₂₂Ba₈ oxynitride with 44% N", "family": "silicate glasses and oxynitrides", "design": {"base": "Si", "second": "Ba", "second_percent": 8, "third": "Al", "third_percent": 22, "fourth": null, "fourth_percent": 0, "nitrogen": 44}, "nominal_atomic_percent": {"Al": 8.86, "Ba": 3.22, "N": 26.28, "O": 33.45, "Si": 28.18}, "method": "One cell of this glass, which learned potentials quenched from the melt and DFT then relaxed. One cell's values scatter about the glass's. Springs kept the hot anions from pairing. So fast a quench leaves more disorder than a real glass has, and the composition may really crystallise or unmix. VASP then calculated the cells in r²SCAN+rVV10 at one k-point, without spin. A cell counts as relaxed if no force is over 0.15 eV/Å. A learned potential proposes how the ions follow a strain or a field, and directions in which it slides are pinned. That can leave one cell's modulus a fifth too high. The moduli are Voigt's averages, an upper bound. Neighbours are counted within 1.32 times the cation's usual distance to its three nearest anions, and their means are over the cations. The mean bond length averages each kind of bond's median. The formation energy is from the elements' crystals and molecules, whose runs had their own cutoff and k-meshes, with no correction. The electrons' responses are plain r²SCAN's. The spectrum is of independent electrons on a finer mesh, with the empty bands raised by HSE06's shift. Tauc's line is fitted where α is 30,000 to 200,000 per cm, and no gap is given where it ends well below the cells' lowest transitions. The index is at 633 nm, from ε∞ in a finite field, with that spectrum's dispersion.", "check_against_measurements": {"summary": "Against measurements on dense films and bulk glasses of oxides and oxynitrides, this method's mean error, and its root-mean-square error in a change, were: density 1% low and 5% (45 cases); Young's modulus 18% low and 21% (29 cases); index 1% high and 3% (34 cases); dielectric constant κ 3% low and 37% (76 cases); Tauc gap 13% low and 23% (31 cases, and 1 with no value). Over amorphous materials of all sorts, they were 1% high and 2% for 50 bond lengths, and 1% high and 13% for 53 coordination numbers. No formation energy or thermal conductivity was compared.", "properties": {"density": {"bar": "met", "least_change_taken_as_resolved": "12%"}, "Young's modulus": {"bar": "missed, with an error in a change of 21% (23% among films), against a bar of 11% and 64% for predicting no change", "least_change_taken_as_resolved": "26%"}, "refractive index": {"bar": "missed, with an error in a change of 4.1% among films, against a bar of 3.5% and 19% for predicting no change", "least_change_taken_as_resolved": "7%"}, "dielectric constant κ": {"bar": "missed, with an error in a change of 37% (45% among films), against a bar of 15% and 90% for predicting no change", "least_change_taken_as_resolved": "45%"}, "Tauc gap": {"bar": "missed, with an error in a change of 23%, against a bar of 9% and 39% for predicting no change", "least_change_taken_as_resolved": "26%"}, "mean bond length": {"bar": "missed, with an error in a change of 2.7% among films, against a bar of 2% and 22% for predicting no change", "least_change_taken_as_resolved": "4%"}, "mean coordination number": {"bar": "missed, with an error in a change of 13% (15% among films), against a bar of 10% and 69% for predicting no change", "least_change_taken_as_resolved": "17%"}}}, "atoms_in_the_cell": {"Al": 9, "Ba": 3, "N": 27, "O": 34, "Si": 29}, "density_g_per_cm3": 3.028, "youngs_modulus_gpa": 135.102, "mean_coordination": 4.317, "mean_bond_length_angstrom": 1.889, "formation_energy_ev_per_atom": -2.147, "static_dielectric_constant": 7.486, "refractive_index": 1.761, "tauc_gap_ev": 5.176, "bulk_modulus_gpa": 90.681, "shear_modulus_gpa": 53.968, "electronic_dielectric_constant": 3.033, "hse06_gap_between_levels_at_gamma_ev": 4.225, "failures": [], "structure_from_the_learned_potential": {"cubic_cell_side_angstrom": 10.964, "positions_angstrom": {"Al": [[1.497, 1.693, 5.629], [0.112, 0.309, 3.516], [3.434, 5.747, 7.894], [7.213, 1.873, 5.13], [5.288, 7.151, 9.921], [0.13, 3.283, 7.816], [7.802, 6.901, 0.148], [9.72, 7.377, 5.092], [5.458, 9.201, 2.001]], "Ba": [[9.481, 4.194, 0.066], [6.938, 4.688, 7.887], [10.051, 10.394, 9.532]], "N": [[10.384, 7.122, 6.816], [7.052, 9.079, 3.022], [1.434, 1.778, 3.463], [9.879, 2.802, 2.863], [2.201, 5.644, 4.709], [2.475, 8.696, 5.135], [7.708, 0.352, 10.053], [0.427, 7.024, 9.156], [2.269, 6.828, 7.104], [3.682, 8.719, 2.555], [8.567, 6.334, 1.811], [8.067, 0.529, 6.039], [3.32, 2.862, 10.644], [4.878, 2.738, 8.064], [3.849, 4.571, 6.597], [3.379, 2.591, 5.056], [6.454, 9.089, 5.867], [8.336, 9.342, 7.878], [9.406, 0.181, 2.656], [6.276, 5.931, 10.955], [1.219, 3.336, 6.365], [6.079, 7.532, 8.192], [8.565, 6.636, 9.202], [7.506, 8.583, 10.476], [4.005, 9.347, 7.346], [10.824, 6.976, 3.567], [7.927, 6.855, 4.673]], "O": [[1.542, 5.02, 10.686], [6.08, 6.029, 2.777], [3.92, 1.905, 2.203], [2.225, 0.278, 6.316], [7.712, 3.113, 9.641], [3.835, 6.041, 1.533], [4.834, 8.123, 0.477], [0.916, 2.887, 9.328], [3.935, 6.166, 9.424], [5.383, 9.782, 9.651], [1.177, 9.963, 3.179], [7.308, 1.734, 3.435], [10.472, 4.738, 4.755], [9.665, 8.74, 1.846], [7.98, 4.443, 3.708], [6.051, 10.508, 1.058], [6.003, 0.114, 7.537], [0.991, 4.509, 2.679], [3.704, 0.599, 9.038], [5.516, 1.96, 10.727], [10.133, 1.774, 7.598], [10.86, 6.639, 0.762], [2.173, 7.672, 0.311], [10.777, 0.847, 5.251], [9.042, 9.087, 4.497], [8.886, 2.781, 5.454], [6.038, 2.951, 5.722], [0.862, 2.723, 0.904], [3.503, 0.027, 3.905], [1.2, 9.233, 7.556], [4.542, 7.112, 5.822], [5.297, 3.905, 1.525], [10.066, 4.669, 8.221], [8.019, 2.183, 1.022]], "Si": [[4.741, 10.489, 8.373], [8.713, 9.602, 2.861], [9.514, 1.339, 6.188], [1.122, 6.603, 10.653], [6.702, 10.095, 10.596], [0.895, 7.617, 7.605], [7.359, 8.465, 4.594], [4.485, 2.691, 0.925], [7.628, 5.975, 3.238], [2.487, 9.69, 6.588], [9.339, 3.758, 4.188], [1.716, 3.4, 10.605], [7.66, 8.094, 8.777], [3.184, 1.59, 3.609], [3.49, 7.616, 1.271], [9.98, 6.308, 8.324], [4.593, 3.029, 6.447], [0.612, 2.941, 2.502], [2.678, 9.556, 3.639], [4.259, 2.088, 9.396], [7.288, 1.859, 10.514], [2.889, 7.064, 5.54], [5.398, 5.519, 1.369], [5.273, 8.225, 6.808], [7.307, 10.252, 6.917], [10.046, 7.167, 2.062], [2.52, 4.154, 5.63], [0.698, 5.556, 3.908], [8.57, 1.641, 2.458]]}}, "structure_relaxed_by_dft": {"cubic_cell_side_angstrom": 10.946, "positions_angstrom": {"Al": [[1.494, 1.691, 5.603], [0.118, 0.302, 3.5], [3.426, 5.757, 7.91], [7.187, 1.881, 5.11], [5.267, 7.133, 9.916], [0.132, 3.272, 7.796], [7.77, 6.879, 0.149], [9.712, 7.374, 5.084], [5.453, 9.188, 1.994]], "Ba": [[9.48, 4.199, 0.075], [6.976, 4.666, 7.828], [10.078, 10.408, 9.416]], "N": [[10.359, 7.117, 6.816], [7.045, 9.06, 3.008], [1.44, 1.776, 3.471], [9.865, 2.803, 2.854], [2.204, 5.636, 4.695], [2.448, 8.689, 5.129], [7.698, 0.337, 10.017], [0.436, 7.0, 9.148], [2.271, 6.821, 7.085], [3.689, 8.695, 2.574], [8.549, 6.315, 1.818], [8.042, 0.536, 6.027], [3.341, 2.875, 10.634], [4.944, 2.728, 8.059], [3.82, 4.55, 6.637], [3.38, 2.589, 5.061], [6.432, 9.077, 5.848], [8.303, 9.313, 7.848], [9.397, 0.185, 2.641], [6.252, 5.893, 10.933], [1.187, 3.334, 6.326], [6.048, 7.497, 8.17], [8.549, 6.625, 9.193], [7.451, 8.553, 10.453], [3.987, 9.334, 7.329], [10.82, 6.984, 3.555], [7.92, 6.842, 4.676]], "O": [[1.522, 4.992, 10.681], [6.062, 6.035, 2.785], [3.921, 1.873, 2.198], [2.191, 0.286, 6.332], [7.74, 3.105, 9.606], [3.824, 6.009, 1.543], [4.83, 8.105, 0.496], [0.943, 2.871, 9.295], [3.853, 6.216, 9.455], [5.354, 9.778, 9.633], [1.191, 9.956, 3.145], [7.289, 1.726, 3.415], [10.44, 4.755, 4.732], [9.65, 8.728, 1.838], [7.945, 4.424, 3.713], [6.025, 10.511, 1.055], [5.976, 0.12, 7.512], [0.991, 4.501, 2.668], [3.678, 0.624, 9.015], [5.532, 1.97, 10.707], [10.117, 1.756, 7.584], [10.831, 6.609, 0.759], [2.162, 7.648, 0.355], [10.748, 0.842, 5.226], [9.031, 9.076, 4.49], [8.871, 2.783, 5.444], [6.025, 2.971, 5.699], [0.87, 2.692, 0.901], [3.508, 0.026, 3.929], [1.187, 9.216, 7.557], [4.533, 7.106, 5.779], [5.314, 3.879, 1.567], [10.048, 4.655, 8.21], [8.026, 2.176, 1.001]], "Si": [[4.713, 10.481, 8.354], [8.696, 9.592, 2.847], [9.49, 1.335, 6.167], [1.126, 6.582, 10.646], [6.681, 10.081, 10.575], [0.894, 7.595, 7.595], [7.346, 8.451, 4.583], [4.502, 2.679, 0.938], [7.611, 5.961, 3.244], [2.471, 9.676, 6.58], [9.321, 3.756, 4.173], [1.725, 3.379, 10.59], [7.63, 8.075, 8.758], [3.195, 1.59, 3.619], [3.49, 7.591, 1.297], [9.959, 6.298, 8.317], [4.588, 3.025, 6.454], [0.619, 2.929, 2.502], [2.681, 9.543, 3.639], [4.278, 2.097, 9.382], [7.298, 1.849, 10.474], [2.882, 7.055, 5.518], [5.392, 5.494, 1.381], [5.256, 8.208, 6.788], [7.278, 10.237, 6.896], [10.025, 7.156, 2.058], [2.508, 4.152, 5.635], [0.703, 5.558, 3.893], [8.558, 1.64, 2.444]]}}, "run_times": ["melt and quench on the learned potential PET-MAD-S 1.6 (with VASP's single points, to correct its pressure), 6 runs (97 to 104 atoms): 5,340 to 6,027 s each on 4 vCPUs (AMD EPYC).", "r²SCAN+rVV10 relaxation in VASP, 6 runs (97 to 104 atoms): 294 to 1,222 s each on 16 vCPUs (AMD EPYC, Intel Xeon).", "r²SCAN response to a field in VASP, 4 runs (102 to 104 atoms): 667 to 1,796 s each on 16 vCPUs (AMD EPYC, Intel Xeon).", "r²SCAN+rVV10 force constants in VASP, 4 runs (102 to 104 atoms): 438 to 571 s each on 16 vCPUs (AMD EPYC, Intel Xeon).", "r²SCAN+rVV10 elastic constants in VASP, 6 runs (97 to 104 atoms): 753 to 1,281 s each on 16 vCPUs (AMD EPYC, Intel Xeon).", "HSE06 levels in VASP, 4 runs (102 to 104 atoms): 128 to 198 s each on 16 vCPUs (AMD EPYC, Intel Xeon).", "r²SCAN optical spectrum in VASP, 4 runs (102 to 104 atoms): 458 to 888 s each on 16 vCPUs (AMD EPYC, Intel Xeon)."]}